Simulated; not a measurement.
{"formula": "Mg3Rh2Ga", "space_group": "Fd-3m", "property": "relaxed structure and formation energy", "method": {"name": "r²SCAN", "program": "dft", "known_error": "On alloys and other crystals with few anions or none in our tests, it missed measured formation enthalpies by 0.05 eV per atom and volumes by 1.5% on average. Its competing phases and elements may have used any of our builds. Put on one zero, their energies agreed within 0.13 meV per atom in nine of ten, but about one magnetic run in fifty ended in another state."}, "notes": ["A learned potential took the relaxation's first steps, and DFT finished it. No distortion of lower symmetry was looked for, except any that an order of spins or orbitals brings, so the crystal may be unstable against one.", "The hull is built from a list of measured and predicted phases of these elements, in the same method. Most of those were relaxed by a learned potential and then loosely by DFT, which in a few left the potential's cell as it was.", "In our tests the cohesive energies of 22 transition metals missed by 0.4 eV per atom on average, and a compound carries its elements' errors in proportion.", "The states at the Fermi level are averaged over about 0.1 eV.", "The formation energy is relative to hcp Mg, fcc Rh and α-Ga.", "Our list of phases has no other structure of this formula, so none was compared."], "structure": {"origin_choice": 2, "cell": {"a": 11.702}, "sites": [["Mg", "48f", 0.4258, 0.125, 0.125], ["Rh", "32e", 0.2129, 0.2129, 0.2129], ["Ga", "16c", 0, 0, 0]], "relaxed_in": "r²SCAN", "before_relaxation": {"source": "a guess, made by putting other elements into another crystal's structure, and relaxing or resizing it with learned potentials", "space_group": "Fd-3m", "origin_choice": 2, "cell": {"a": 11.663}, "sites": [["Mg", "48f", 0.4287, 0.125, 0.125], ["Rh", "32e", 0.2133, 0.2133, 0.2133], ["Ga", "16c", 0, 0, 0]]}}, "values": {"formation_energy_eV_per_atom": -0.551, "energy_above_hull_meV_per_atom": 0, "cohesive_energy_eV_per_atom": 3.69, "band_gap_eV": 0.0, "states_at_fermi_level_per_eV_per_atom": 0.34, "unenhanced_sommerfeld_coefficient_mJ_per_K2_per_mol_of_atoms": 0.8, "density_g_per_cm3": 5.78, "volume_Å3_per_atom": 16.69, "magnetic_order": "none", "dimensions_of_bonding": 3, "is_polar": false, "nearest_neighbours_Å": {"Rh–Ga": 2.57, "Mg–Rh": 2.72}, "neighbours": {"Mg": "4 Rh (2 at 2.72 and 2 at 2.89 Å), 2 Ga at 2.92 Å and 8 Mg (4 at 3.04 and 4 at 3.30 Å)", "Rh": "3 Ga at 2.57 Å, 6 Mg (3 at 2.72 and 3 at 2.89 Å) and 3 Rh at 2.91 Å [icosahedron]", "Ga": "6 Rh at 2.57 Å and 6 Mg at 2.92 Å [icosahedron]"}, "lowest_mixture_of_other_formulas": [{"formula": "Mg8Rh5Ga4", "space_group": "C2/m", "share_of_atoms": 0.567, "formation_energy_eV_per_atom": -0.543, "structure_is_from": "our own calculations"}, {"formula": "Mg2Rh", "space_group": "I4/mmm", "share_of_atoms": 0.3, "formation_energy_eV_per_atom": -0.429, "structure_is_from": "the Materials Project"}, {"formula": "MgRh2Ga", "space_group": "Fm-3m", "share_of_atoms": 0.133, "formation_energy_eV_per_atom": -0.731, "structure_is_from": "the Materials Project"}], "energy_above_that_mixture_meV_per_atom": -17}, "notes_on_the_results": {"notes": ["The relaxed crystal is itself among the listed phases, one built by analogy with a form of Mg₃Ni₂Ga.", "No lower state came from starting with parallel spins."]}, "run_times": {"relaxation_and_ground_state": ["The learned potential PET-MAD, first guess at the structure, which DFT may not use (24 atoms): 13 s on 4 vCPUs (AMD EPYC).", "r²SCAN single point, 3 runs (24 atoms): from 15 s (3×3×3 k-mesh, spin-polarised) to 26 s (5×5×5 k-mesh, light settings) on 4 vCPUs, summing to 60 s.", "r²SCAN single point, 2 runs (24 atoms, 5×5×5 k-mesh, spin-polarised, light settings): 8 to 17 s each on 16 vCPUs.", "r²SCAN relaxation (24 atoms, 5×5×5 k-mesh, 5 steps): 9 s on 16 vCPUs (AMD EPYC).", "r²SCAN single point with band energies (24 atoms, 5×5×5 k-mesh, bands at 29 k-points): 10 s on 16 vCPUs (AMD EPYC).", "Together these used 17 vCPU-minutes."]}}